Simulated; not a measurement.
{"formula": "SrSi2B2O8", "space_group": "Pnma", "property": "elastic stiffness", "method": {"name": "r²SCAN, from the stresses under strains of about 1% with the atoms relaxed, at 0 K", "program": "dft", "known_error": "In our tests of r²SCAN on semiconductors and insulators without moments, the bulk modulus was typically 6% from the measured one (167 crystals), and the shear modulus 4%, mostly too high (57)."}, "notes": ["The constants are the independent ones, in Voigt's notation, with x along a and y in the plane of a and b.", "The first three moduli are a polycrystal's, as Hill's means of Reuss's and Voigt's bounds, and they give the sound speeds and the Debye temperature. The hydrostatic bulk modulus is a single crystal's, in the limit of zero pressure. The minimum conductivity is Cahill's estimate of what vibrations alone would carry in the same solid fully disordered, at high temperature, and isn't the crystal's.", "An elastically stable crystal can still have unstable vibrations.", "The remaining notes are on the crystal's structure and ground state.", "The gap in r²SCAN is typically 20 to 30% too narrow, by our tests."], "values": {"bulk_modulus_GPa": 97.9, "shear_modulus_GPa": 62.6, "young_modulus_GPa": 155, "poisson_ratio": 0.24, "elastically_stable": true, "elastic_constants_GPa": {"C11": 113, "C12": 84.7, "C13": 36.1, "C22": 225, "C23": 70.5, "C33": 228, "C44": 71.9, "C55": 69.9, "C66": 62.6}, "density_g_per_cm3": 3.37, "hydrostatic_bulk_modulus_GPa": 90.5, "bulk_modulus_bounds_GPa": [90.5, 105], "shear_modulus_bounds_GPa": [59.3, 65.9], "universal_anisotropy_index": 0.72, "bulk_over_shear_modulus": 1.57, "young_moduli_along_x_y_z_GPa": [81.2, 153, 204], "linear_compressibilities_along_x_y_z_per_TPa": [7.29, 0.76, 3.0], "longitudinal_sound_speed_km_per_s": 7.33, "transverse_sound_speed_km_per_s": 4.31, "mean_sound_speed_km_per_s": 4.78, "debye_temperature_K": 637, "minimum_lattice_thermal_conductivity_W_per_m_K": 1.8}, "structure": {"cell": {"a": 8.154, "b": 7.93, "c": 8.94}, "sites": [["Sr", "4c", 0.1127, 0.25, 0.0786], ["Si", "8d", 0.0611, 0.059, 0.6914], ["B", "8d", 0.235, 0.0819, 0.4158], ["O", "4c", 0.3048, 0.25, 0.4124], ["O", "4c", 0.4924, 0.25, 0.8268], ["O", "8d", 0.0895, 0.0726, 0.3213], ["O", "8d", 0.1344, 0.0359, 0.8594], ["O", "8d", 0.2007, 0.0176, 0.568]], "relaxed_in": "r²SCAN", "starting_structure": "a measured one from the Crystallography Open Database"}, "ground_state": {"method": "r²SCAN", "program": "dft", "energy_above_hull_meV_per_atom": 0, "magnetic_order": "none"}, "run_times": {"this_property": ["r²SCAN relaxation in a fixed cell for the elastic constants, 7 runs (52 atoms, 36 k-points): from 24 s (4 steps) to 48 s (6 steps) on 16 vCPUs (AMD EPYC), summing to 4.7 min."]}}